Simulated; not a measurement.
{"formula": "FeVO4", "space_group": "C2/m", "property": "refractive index and optical absorption", "method": {"name": "r²SCAN+U by independent particles, moved to HSE06's gap, without excitons, local fields, phonons or spin–orbit coupling", "program": "dft", "known_error": "We have no test on magnets, and in our tests on 54 other crystals with direct gaps over 1.2 eV, it missed the refractive index measured below the gap by 3% on average."}, "notes": ["In a magnet one shift for all transitions is crude, and those within an ion's own shell, which colour many such crystals, are missing. Its magnetic order, with its orbitals, has less symmetry than the given structure, and so adds to any difference between polarisations. Domains, or warmth, would average that part out.", "The onsets share the error of HSE06's gap. In our tests on 44 magnetic insulators of 3d metals, HSE06 missed the measured gap, mostly an edge of absorption, by 0.7 eV on average, and was usually too wide.", "The remaining notes are on the crystal's structure and ground state.", "In our tests on oxides, the gap in r²SCAN with a U missed measured ones by 0.5 eV on average, and was about as often too wide as too narrow.", "r²SCAN+U can choose the wrong magnetic order, or give one to a crystal that really has none."], "caution": "The crystal's structure or ground state is in some doubt; see the notes after the results.", "structure": {"cell": {"a": 12.086, "b": 3.673, "c": 6.598, "beta": 107.2}, "sites": [["Fe", "4i", 0.2014, 0, 0.3041], ["V", "4i", 0.0994, 0, 0.7318], ["O", "4i", 0.0478, 0, 0.3492], ["O", "4i", 0.1364, 0, 0.9931], ["O", "4i", 0.2518, 0, 0.6487], ["O", "4i", 0.3729, 0, 0.3042]], "relaxed_in": "r²SCAN+U (U = 2.5 eV on Fe and 1 eV on V)", "starting_structure": "a calculated one from the Open Quantum Materials Database"}, "values": {"refractive_index_at_long_wavelengths": 2.38, "electronic_permittivity": 5.65, "refractive_index_at_589_nm": 2.54, "refractive_index_at_589_nm_by_polarisation": {"at 20° from c": 2.4, "at 46° from a": 2.6, "at 28° from b": 2.61}, "birefringence_at_long_wavelengths": 0.164, "birefringence_at_589_nm": 0.209, "abbe_number": 11, "onset_of_direct_absorption_at_1_per_μm_eV": 3.05, "onset_above_band_gap_eV": 0.06, "onset_of_direct_absorption_at_10_per_μm_eV": 3.42, "direct_absorption_at_589_nm_per_μm": 0, "efficiency_of_an_ideal_solar_cell_0.5_μm_thick_by_direct_absorption_percent": 3.8}, "ground_state": {"method": "r²SCAN+U", "program": "dft", "energy_above_hull_meV_per_atom": 28, "magnetic_order": "antiferromagnetic"}, "notes_on_the_results": {"notes": ["Every transition is moved up by 1.00 eV, which makes the least direct gap 3.05 eV, as in HSE06. The band gap in HSE06 is 2.99 eV, and without phonons nothing is absorbed between the two.", "The transition across r²SCAN+U's least direct gap is weak: its Kane energy 2|p|²/m is 0.23 eV, as a mean over polarisations. The first transition at that point whose mean Kane energy is 1 eV or more lies 2.80 eV higher.", "Some polarisation reaches 1 per μm at 3.05 eV, and at 3.30 eV all of them do, a spread of 0.25 eV. The first polarisation lies at 15° from b and the last nearly perpendicular to the ab plane, 84° apart.", "Up to 10 eV, the mean ε₂, smoothed by 0.1 eV, has a peak of 7.7 at 4.7 eV.", "Sunlight (AM1.5G) offers 1.9 mA/cm² above the band gap of 2.99 eV, of which a film 500 nm thick on a mirror, with no reflection at its front, absorbs 1.5 by direct transitions. With only the radiative loss of a perfect absorber with that gap, a film's efficiency would be 3.8%.", "The remaining notes are on the crystal's structure and ground state.", "Another structure of this formula, a measured one (COD 1525160) in space group P-1, lies 28 meV per atom below the crystal."]}, "run_times": {"this_property": ["HSE06 single point with band energies (24 atoms, 36 k-points, bands at 9 k-points, spin-polarised): 90 s on 16 vCPUs (Intel Xeon).", "r²SCAN+U single point with independent-particle optics (24 atoms, 144 k-points, 211 bands, k·p interpolation between the k-points, spin-polarised): 5.1 min on 16 vCPUs (Intel Xeon).", "r²SCAN+U single point with independent-particle optics (24 atoms, 144 k-points, 1 k-point for the optics, 73 empty bands, spin-polarised): 69 s on 16 vCPUs (Intel Xeon).", "Together these used 2.1 vCPU-hours."]}}